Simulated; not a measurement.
{"formula": "Ba(O2)2", "space_group": "P2_1/c", "property": "surface energy and band edges", "of": {"face": "(0 0 1)", "termination": "O, with O at 0.82 Å, O at 2.17 Å, Ba at 2.56 Å, O at 2.94 Å, O at 3.92 Å and O at 4.74 Å beneath it as cut"}, "method": {"name": "r²SCAN on a slab", "program": "dft"}, "notes": ["The cut isn't flat, but goes round some atoms.", "The cut breaks 18.5 Ba–O (2.76 to 2.86 Å) bonds per nm², for the two new faces together.", "The slab is bare and stoichiometric. A learned potential (PET-OMat) chose its cut and starting positions, from which r²SCAN relaxed it, with its middle held.", "The remaining notes are on the crystal's structure and ground state.", "Where the moments lie on non-metals, the gap in r²SCAN can be far narrower than a hybrid functional's.", "r²SCAN can choose the wrong magnetic order, or give one to a crystal that really has none."], "caution": "The crystal's structure or ground state is in some doubt; see the notes after the results.", "values": {"surface_energy_J_per_m2": null, "ionisation_energy_eV": null, "electron_affinity_eV": null}, "structure": {"cell": {"a": 4.229, "b": 10.236, "c": 8.099, "beta": 104.63}, "sites": [["Ba", "4e", 0.1848, 0.1618, 0.3193], ["O", "4e", 0.1315, 0.0728, 0.7303], ["O", "4e", 0.2267, 0.7081, 0.5076], ["O", "4e", 0.2945, 0.0129, 0.6326], ["O", "4e", 0.4209, 0.7122, 0.4024]], "relaxed_in": "r²SCAN", "starting_structure": "a calculated one from the Alexandria database", "slab": {"atoms": 60, "thickness_A": 23.5, "surface_cell": {"a": 4.23, "b": 10.24, "gamma": 90.0}}}, "ground_state": {"method": "r²SCAN", "program": "dft", "energy_above_hull_meV_per_atom": 57, "magnetic_order": "ferromagnetic", "kind_of_order_is_decided_in_this_method": false}, "notes_on_the_results": {"notes": ["The slab, or the cell that it's set against, may not have kept the crystal's state of spins and orbitals, since the slab has under a quarter of that cell's gap. More than 3.5 Å below the face, neighbouring atoms move 0.9 Å against each other as the slab relaxes, so it may no longer be a piece of this crystal. So its figures are unreliable, and none is given as a value.", "The remaining notes are on the crystal's structure and ground state.", "Started from a learned potential's guess instead, DFT relaxes the crystal into another form, with space group P2_1/c and 16.13 Å³ per atom, which is 14 meV per atom lower, and which the energy above the hull doesn't count."], "on_the_method": {"known_error": "None applies, since it gives no value."}}, "run_times": {"this_property": ["The learned potential PET-OMat, first guess at the structure, which DFT may not use (20 atoms): 12 s on 4 vCPUs (AMD EPYC).", "The learned potential PET-OMat, screening and relaxations of candidate slabs, 4 runs: from 2.3 min (at most 96 atoms, 1 face) to 10 min (at most 96 atoms, 12 faces) on 16 vCPUs, summing to 22 min.", "r²SCAN relaxation in a fixed cell, 10 runs (spin-polarised, cell with vacuum): from 2.2 min (40 atoms, 18 k-points, 15 steps) to 8.3 min (40 atoms, 36 k-points, 19 steps) on 16 vCPUs (AMD EPYC), summing to 40 min.", "r²SCAN single point, 15 runs (spin-polarised): from 12 s (20 atoms, 105 k-points) to 6.5 min (60 atoms, 78 k-points, cell with vacuum) on 16 vCPUs, summing to 31 min.", "r²SCAN single point with band energies, 4 runs (spin-polarised): from 10 s (20 atoms, 56 k-points, bands at 1 k-point) to 7.8 min (60 atoms, 78 k-points, bands at 21 k-points, cell with vacuum) on 16 vCPUs (AMD EPYC), summing to 14 min.", "r²SCAN single point with band energies (20 atoms, 20 k-points, bands at 1 k-point, spin-polarised): 14 s on 4 vCPUs (AMD EPYC).", "HSE06 single point with band energies (20 atoms, 20 k-points, bands at 3 k-points, spin-polarised): 36 s on 16 vCPUs (AMD EPYC).", "HSE06 single point (40 atoms, 8 k-points, spin-polarised, cell with vacuum): 2.9 min on 16 vCPUs (AMD EPYC).", "Together these used 29 vCPU-hours.", "These runs were for 5 cuts of its faces together."]}}